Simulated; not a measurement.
{"formula": "Li2RhAl", "space_group": "F-43m", "property": "surface energy and work function", "of": {"face": "(1 1 1)", "terminations": ["Li, with Al at 0.86 Å beneath it as cut", "Li, with Rh at 0.86 Å beneath it as cut"]}, "method": {"name": "r²SCAN on a slab", "program": "dft", "known_error": "In our r²SCAN tests, work functions were 0.2 eV too low on average and up to 0.7 (37 faces of 16 crystals), and five elements' mean surface energies within 21% of measurement; compounds' are untested."}, "notes": ["The surface stress is rough: in our test on one face of a metal, it went from 0.8 to 1.9 N/m with the mesh and the thickness.", "The cut breaks 26.0 Li–Al (2.58 to 2.98 Å), 26.0 Li–Rh (2.58 to 2.98 Å), 19.5 Li–Li (2.58 Å) and 6.5 Rh–Al (2.58 Å) bonds per nm², for the two new faces together.", "The slab's two sides differ, so its energy and stress are their means, and any pair of numbers is in the order of the terminations.", "The slab is bare and stoichiometric. A learned potential (PET-OMat) chose its cut and starting positions, from which r²SCAN relaxed it, with its middle held. A reconstruction may have been missed, and no other thickness was tried."], "structure": {"cell": {"a": 5.959}, "sites": [["Li", "4a", 0, 0, 0], ["Li", "4c", 0.25, 0.25, 0.25], ["Rh", "4b", 0.5, 0.5, 0.5], ["Al", "4d", 0.75, 0.75, 0.75]], "relaxed_in": "r²SCAN", "starting_structure": "a measured one from the Crystallography Open Database", "slab": {"atoms": 20, "thickness_A": 17.2, "surface_cell": {"a": 4.21, "b": 4.21, "gamma": 120.0}}}, "values": {"mean_surface_energy_J_per_m2": 0.94, "work_function_eV": [2.73, 2.77], "mean_tensile_surface_stress_averaged_over_directions_N_per_m": 1.3, "outer_atoms_move_out_from_slab_middle_A": [{"Li": 0.14}, {"Li": 0.21}]}, "ground_state": {"method": "r²SCAN", "program": "dft", "energy_above_hull_meV_per_atom": 99, "magnetic_order": "none"}, "run_times": {"this_property": ["The learned potential PET-OMat, first guess at the structure, which DFT may not use (4 atoms): 8 s on 4 vCPUs (Intel Xeon).", "The learned potential PET-OMat, screening and relaxations of candidate slabs, 3 runs (at most 112 atoms): from 28 s (1 face) to 73 s (7 faces) on 16 vCPUs (Intel Xeon), summing to 2.2 min.", "r²SCAN relaxation in a fixed cell, 4 runs (cell with vacuum): from 11 s (20 atoms, 81 k-points, 4 steps) to 43 s (40 atoms, 49 k-points, 4 steps) on 16 vCPUs, summing to 93 s.", "r²SCAN single point, 4 runs (cell with vacuum): from 9 s (20 atoms, 169 k-points) to 37 s (40 atoms, 100 k-points) on 16 vCPUs (AMD EPYC), summing to 79 s.", "r²SCAN single point, 4 runs: from 37 s (4 atoms, 3,211 k-points) to 77 s (4 atoms, 4,030 k-points) on 4 vCPUs (Intel Xeon), summing to 3.8 min.", "Together these used 96 vCPU-minutes.", "These runs were for 4 cuts of its faces together."]}}